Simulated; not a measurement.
{"formula": "IrZn3", "space_group": "P6_3/mmc", "property": "relaxed structure and formation energy", "method": {"name": "r²SCAN", "program": "our DFT code", "known_error": "On alloys and other crystals with few anions or none in our tests, it missed measured formation enthalpies by 0.05 eV per atom and volumes by 1.5% on average. Its competing phases and elements may have used any of our builds. Put on one zero, their energies agreed within 0.13 meV per atom in nine of ten, but about one magnetic run in fifty ended in another state."}, "notes": ["A learned potential took the relaxation's first steps, and DFT finished it. No distortion of lower symmetry was looked for, except any that an order of spins or orbitals brings, so the crystal may be unstable against one.", "The values with spin–orbit coupling rest on a further run, with no atom moved. All the others leave it out. In our tests on six compounds, our DFT code and VASP differed by 0.01 eV per atom on average in the coupling's effect on the formation energy.", "The hull is built from a list of measured and predicted phases of these elements, in the same method. Most of those were relaxed by a learned potential and then loosely by DFT, which in a few left the potential's cell as it was.", "In our tests the cohesive energies of 22 transition metals missed by 0.4 eV per atom on average, and a compound carries its elements' errors in proportion.", "The states at the Fermi level are averaged over about 0.1 eV.", "The formation energy is relative to fcc Ir and hcp Zn."], "values": {"formation_energy_eV_per_atom": -0.234, "energy_above_hull_meV_per_atom": 42, "cohesive_energy_eV_per_atom": 3.12, "band_gap_eV": 0.0, "states_at_fermi_level_per_eV_per_atom": 0.34, "unenhanced_sommerfeld_coefficient_mJ_per_K2_per_mol_of_atoms": 0.8, "density_g_per_cm3": 11.84, "volume_Å3_per_atom": 13.61, "magnetic_order": "none", "formation_energy_with_spin_orbit_eV_per_atom": -0.219, "band_gap_with_spin_orbit_eV": 0.0, "states_at_fermi_level_with_spin_orbit_per_eV_per_atom": 0.35, "dimensions_of_bonding": 3, "is_polar": false, "nearest_neighbours_Å": {"Zn–Zn": 2.65, "Ir–Zn": 2.66}, "neighbours": {"Ir": "12 Zn (6 at 2.66 and 6 at 2.69 Å) [anticuboctahedron]", "Zn": "8 Zn (2 at 2.65, 4 at 2.69 and 2 at 2.72 Å) and 4 Ir (2 at 2.66 and 2 at 2.69 Å) [anticuboctahedron]"}, "shortest_distances_of_other_pairs_Å": {"Ir–Ir": 3.79}, "lowest_mixture_of_other_formulas": [{"formula": "Ir3Zn10", "space_group": "Cm", "share_of_atoms": 0.75, "formation_energy_eV_per_atom": -0.266, "structure_is_by_analogy": true}, {"formula": "Ir4Zn9", "space_group": "I4/mmm", "share_of_atoms": 0.25, "formation_energy_eV_per_atom": -0.305, "structure_is_from": "our own calculations"}], "energy_above_that_mixture_meV_per_atom": 42}, "structure": {"cell": {"a": 5.37, "c": 4.361}, "sites": [["Ir", "2c", "1/3", "2/3", 0.25], ["Zn", "6h", 0.8311, 0.6622, 0.25]], "relaxed_in": "r²SCAN", "before_relaxation": {"source": "a calculated one from the Open Quantum Materials Database", "space_group": "P6_3/mmc", "cell": {"a": 5.411, "c": 4.398}, "sites": [["Ir", "2c", "1/3", "2/3", 0.25], ["Zn", "6h", 0.8312, 0.6624, 0.25]]}}, "notes_on_the_results": {"notes": ["Another structure of this formula, one from OQMD in space group Pmmn, lies 33 meV per atom below the crystal. That structure has a formation energy of −0.267 eV per atom and 13.7 Å³ per atom, and is listed with 8 atoms in its primitive cell. On its own mesh of k-points, that structure's gap is zero in r²SCAN.", "The relaxed crystal is itself among the listed phases, one built by analogy with a form of RhZn₃.", "No lower state came from starting with parallel or opposed spins."]}, "run_times": {"relaxation_and_ground_state": ["The learned potential PET-MAD, first guess at the structure, which DFT may not use (8 atoms): 11 s on 4 vCPUs (Intel Xeon).", "Our DFT code, r²SCAN single point, 8 runs (8 atoms): from 7 s (5×5×5 k-mesh, spin-polarised) to 18 s (392 k-points, spin-polarised, light settings) on 4 vCPUs (Intel Xeon), summing to 92 s.", "Our DFT code, r²SCAN single point, 4 runs (16 atoms, spin-polarised, light settings): from 7 s to 18 s (both of those: 192 k-points) on 16 vCPUs (Intel Xeon), summing to 51 s.", "Our DFT code, r²SCAN relaxation (8 atoms, 441 k-points, 6 steps): 16 s on 4 vCPUs (Intel Xeon).", "Our DFT code, r²SCAN relaxation (8 atoms, 972 k-points, 5 steps): 14 s on 16 vCPUs (Intel Xeon).", "Our DFT code, r²SCAN single point with band energies (8 atoms, 576 k-points, bands at 166 k-points): 20 s on 4 vCPUs (Intel Xeon).", "Our DFT code, r²SCAN single point with density of states (8 atoms, 252 k-points, 2,016-point k-mesh for the density of states): 12 s on 4 vCPUs (Intel Xeon).", "Our DFT code, r²SCAN+SOC single point with density of states (8 atoms, 252 k-points, 2,016-point k-mesh for the density of states): 21 s on 16 vCPUs (Intel Xeon).", "Together these used 33 vCPU-minutes."]}}